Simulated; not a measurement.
{"formula": "C8H20F4O4Te", "space_group": "P2_1", "property": "band gap", "method": {"name": "HSE06, without phonons or spin–orbit coupling, but for the values that name the coupling", "program": "dft", "known_error": "In our tests on crystals of molecules or rare-gas atoms, HSE06's gap was 2 to 4.6 eV narrower than our G₀W₀'s and 3.8 narrower than one measured band gap, though 0.3 above one edge of absorption."}, "notes": ["The change that spin–orbit coupling makes to the gap is from HSE06 made self-consistent with it.", "Coordinates of k are in the reciprocal axes of the conventional cell."], "caution": "The crystal's structure or ground state is in some doubt; see the notes after the results.", "structure": {"cell": {"a": 7.398, "b": 12.133, "c": 7.892, "beta": 110.62}, "sites": [["C", "2a", -0.002, 0, 0.457], ["C", "2a", 0.1988, 0.0982, 0.7138], ["C", "2a", 0.2262, 0.1177, 0.909], ["C", "2a", 0.2738, 0.4624, 0.0211], ["C", "2a", 0.3079, 0.0233, 0.189], ["C", "2a", 0.271, 0.7209, 0.4012], ["C", "2a", 0.3423, 0.4015, 0.3199], ["C", "2a", 0.4309, 0.3084, 0.4463], ["H", "2a", -0.0391, 0.0777, 0.3829], ["H", "2a", 0.1266, 0.4453, 0.5833], ["H", "2a", 0.0914, 0.1469, 0.9223], ["H", "2a", 0.1171, 0.4573, 0.9877], ["H", "2a", 0.1597, 0.1752, 0.6367], ["H", "2a", 0.1163, 0.9592, 0.4287], ["H", "2a", 0.117, 0.7358, 0.3622], ["H", "2a", 0.1869, 0.0676, 0.2072], ["H", "2a", 0.1888, 0.4079, 0.2991], ["H", "2a", 0.324, 0.5452, 0.0712], ["H", "2a", 0.3121, 0.7206, 0.281], ["H", "2a", 0.3391, 0.1792, 0.9672], ["H", "2a", 0.3111, 0.4458, 0.9021], ["H", "2a", 0.3332, 0.0674, 0.7002], ["H", "2a", 0.4425, 0.0673, 0.2604], ["H", "2a", 0.3667, 0.2298, 0.3859], ["H", "2a", 0.3057, 0.6415, 0.4712], ["H", "2a", 0.3153, 0.9399, 0.2416], ["H", "2a", 0.4053, 0.3193, 0.5741], ["H", "2a", 0.4126, 0.4798, 0.3772], ["O", "2a", 0.049, 0.0189, 0.6463], ["O", "2a", 0.2797, 0.0151, 1.0021], ["O", "2a", 0.3677, 0.3809, 0.1524], ["O", "2a", 0.3666, 0.8084, 0.5193], ["Te", "2a", 0.2587, 0.8257, 0.8298], ["F", "2a", 0.0279, 0.7772, 0.6257], ["F", "2a", 0.085, 0.7986, 0.953], ["F", "2a", 0.3241, 0.6754, 0.8197], ["F", "2a", 0.4436, 0.8062, 0.0779]], "relaxed_in": "r²SCAN+rVV10", "starting_structure": "a measured one from the Crystallography Open Database"}, "values": {"band_gap_eV": 5.87, "gap_type": "direct", "valence_top_at": "zone-boundary point k = (0, 0, 0.5)", "conduction_bottom_at": "zone-boundary point k = (0, 0, 0.5)", "least_direct_gap_eV": 5.87, "band_gap_with_spin_orbit_eV": 5.75, "gap_type_with_spin_orbit": "indirect, but nearly direct", "least_direct_gap_with_spin_orbit_eV": 5.76}, "ground_state": {"method": "r²SCAN+rVV10", "program": "dft", "energy_above_hull_meV_per_atom": 208, "band_gap_eV": 4.74, "band_gap_with_spin_orbit_eV": 4.63, "magnetic_order": "none"}, "notes_on_the_results": {"notes": ["The conduction bands are as low at the zone-boundary point k = (0.5, 0, 0), to within 0.01 eV.", "The remaining notes are on the crystal's structure and ground state.", "The crystal's relaxation moved far from the starting structure.", "Its volume ends 8% smaller than in the measured structure from which it began. The calculation leaves out thermal and zero-point expansion."]}, "run_times": {"this_property": ["HSE06 single point with band energies, 2 runs (74 atoms): 51 s (8 k-points, bands at 3 k-points) and 53 s (12 k-points, bands at 7 k-points) on 32 vCPUs (Intel Xeon).", "HSE06+SOC single point with band energies (74 atoms, 8 k-points, bands at 3 k-points): 7.3 min on 32 vCPUs (Intel Xeon).", "Together these used 4.8 vCPU-hours."]}}